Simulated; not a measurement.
{"formula": "Cs3BSe3O12", "space_group": "P2_1/c", "property": "electric field gradients and quadrupole couplings", "method": {"name": "r²SCAN", "program": "dft", "known_error": "In our tests on 74 crystals, 83 quadrupole couplings of various elements lay typically 10% from the measured ones, and within 25% four times in five, though small ones can be far off."}, "notes": ["The gradients are for atoms at rest. Vzz is the tensor's principal value of largest size. A coupling is the size of eQVzz/h, for the isotope's tabulated quadrupole moment Q (Stone, IAEA, INDC(NDS)-0833, 2021). A site's number counts its element's sites in the structure's order.", "The remaining notes are on the crystal's structure and ground state.", "The gap in r²SCAN is typically 20 to 30% too narrow, by our tests."], "caution": "Some of these results are doubtful; see the notes after them.", "values": {"sites": {"Cs1": {"Vzz_1e21_V_per_m2": 8.34, "asymmetry": 0.78, "isotope": "133Cs", "quadrupole_coupling_size_MHz": 0.691, "highest_NQR_line_MHz": 0.139}, "Cs2": {"Vzz_1e21_V_per_m2": -4.01, "asymmetry": 0.24, "isotope": "133Cs", "quadrupole_coupling_size_MHz": 0.333, "highest_NQR_line_MHz": 0.071}, "Cs3": {"Vzz_1e21_V_per_m2": 4.21, "asymmetry": 0.54, "isotope": "133Cs", "quadrupole_coupling_size_MHz": 0.349, "highest_NQR_line_MHz": 0.073}, "B": {"Vzz_1e21_V_per_m2": -0.55, "asymmetry": 0.9, "Vzz_axis": "at 31° to its shortest bond (to O)", "isotope": "11B", "quadrupole_coupling_size_MHz": 0.544, "highest_NQR_line_MHz": 0.307}, "Se1": {"Vzz_1e21_V_per_m2": -11.1, "asymmetry": 0.16}, "Se2": {"Vzz_1e21_V_per_m2": 14.1, "asymmetry": 0.05}, "Se3": {"Vzz_1e21_V_per_m2": 14.2, "asymmetry": 0.04}, "O1": {"Vzz_1e21_V_per_m2": 18.2, "asymmetry": 0.15, "isotope": "17O", "quadrupole_coupling_size_MHz": 11.2, "highest_NQR_line_MHz": 3.36}, "O2": {"Vzz_1e21_V_per_m2": 17.2, "asymmetry": 0.44, "isotope": "17O", "quadrupole_coupling_size_MHz": 10.6, "highest_NQR_line_MHz": 3.08}, "O3": {"Vzz_1e21_V_per_m2": 17.1, "asymmetry": 0.49, "isotope": "17O", "quadrupole_coupling_size_MHz": 10.6, "highest_NQR_line_MHz": 3.04}, "O4": {"Vzz_1e21_V_per_m2": 18.2, "asymmetry": 0.17, "isotope": "17O", "quadrupole_coupling_size_MHz": 11.2, "highest_NQR_line_MHz": 3.35}, "O5": {"Vzz_1e21_V_per_m2": 14.5, "asymmetry": 0.58, "isotope": "17O", "quadrupole_coupling_size_MHz": 9.0, "highest_NQR_line_MHz": 2.55}, "O6": {"Vzz_1e21_V_per_m2": 14.5, "asymmetry": 0.61, "isotope": "17O", "quadrupole_coupling_size_MHz": 8.97, "highest_NQR_line_MHz": 2.53}, "O7": {"Vzz_1e21_V_per_m2": 17.6, "asymmetry": 0.12, "isotope": "17O", "quadrupole_coupling_size_MHz": 10.9, "highest_NQR_line_MHz": 3.26}, "O8": {"Vzz_1e21_V_per_m2": 17.5, "asymmetry": 0.09, "isotope": "17O", "quadrupole_coupling_size_MHz": 10.8, "highest_NQR_line_MHz": 3.25}, "O9": {"Vzz_1e21_V_per_m2": 17.6, "asymmetry": 0.09, "isotope": "17O", "quadrupole_coupling_size_MHz": 10.9, "highest_NQR_line_MHz": 3.27}, "O10": {"Vzz_1e21_V_per_m2": 18.0, "asymmetry": 0.09, "isotope": "17O", "quadrupole_coupling_size_MHz": 11.1, "highest_NQR_line_MHz": 3.33}, "O11": {"Vzz_1e21_V_per_m2": 18.0, "asymmetry": 0.1, "isotope": "17O", "quadrupole_coupling_size_MHz": 11.1, "highest_NQR_line_MHz": 3.34}, "O12": {"Vzz_1e21_V_per_m2": 17.7, "asymmetry": 0.14, "isotope": "17O", "quadrupole_coupling_size_MHz": 10.9, "highest_NQR_line_MHz": 3.27}}}, "structure": {"cell": {"a": 11.483, "b": 8.046, "c": 15.842, "beta": 101.25}, "sites": [["Cs", "4e", 0.0369, 0.223, 0.4525], ["Cs", "4e", 0.3659, 0.0718, 0.1982], ["Cs", "4e", 0.3748, 0.7085, 0.9411], ["B", "4e", 0.1583, 0.0503, 0.7693], ["Se", "4e", 0.0088, 0.7051, 0.312], ["Se", "4e", 0.3149, 0.5722, 0.1675], ["Se", "4e", 0.3356, 0.1737, 0.9052], ["O", "4e", 0.0658, 0.075, 0.142], ["O", "4e", 0.078, 0.1959, 0.7722], ["O", "4e", 0.0887, 0.6059, 0.2466], ["O", "4e", 0.0876, 0.6643, 0.876], ["O", "4e", 0.2241, 0.0319, 0.8568], ["O", "4e", 0.2237, 0.0817, 0.7018], ["O", "4e", 0.2287, 0.6638, 0.0873], ["O", "4e", 0.2769, 0.142, 0.3919], ["O", "4e", 0.3584, 0.1073, 0.0037], ["O", "4e", 0.3604, 0.6937, 0.249], ["O", "4e", 0.4181, 0.0385, 0.6381], ["O", "4e", 0.4478, 0.151, 0.8582]], "relaxed_in": "r²SCAN", "starting_structure": "a calculated one from the Materials Project"}, "ground_state": {"method": "r²SCAN", "program": "dft", "energy_above_hull_meV_per_atom": 0, "magnetic_order": "none"}, "notes_on_the_results": {"notes": ["By Löwdin's projections, B's p orbital along the axis of Vzz holds 0.60 electrons, and the two across it 0.58 each on average. These counts move charge from anions to cations, so they compare only between sites with like neighbours, and to about 0.03 electron. In our tests an imbalance of under 0.2 electron followed the gradient poorly.", "Where the asymmetry is near 1, Vzz's sign and axis say little."]}, "run_times": {"this_property": ["r²SCAN single point with electric field gradients (76 atoms, 36 k-points): 52 s on 16 vCPUs (AMD EPYC).", "r²SCAN single point (76 atoms, 36 k-points): 1.8 min on 16 vCPUs (AMD EPYC).", "Together these used 42 vCPU-minutes."]}}